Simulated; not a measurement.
{"formula": "Li2CuSb", "space_group": "F-43m", "property": "electronic permittivity and Born charges", "method": {"name": "HSE06 perturbation theory, with the ions held, on the structure from r²SCAN", "program": "dft", "known_error": "In our tests of HSE06 on 19 crystals without moments, the electronic permittivity was typically 2% from the measured one, and at worst 35% too low."}, "notes": ["The indices and the reflectance, at normal incidence, hold well below the gap and above the vibrations, and the polarisability is by Clausius and Mossotti's relation.", "Tensors have x along a and y in the plane of a and b, and a Born tensor is that of the atom at its site's listed position, with a row for each direction of the field. An element's sites are numbered in the structure's order.", "The structure's stability wasn't tested in HSE06.", "The values leave out spin–orbit coupling.", "The remaining notes are on the crystal's structure and ground state.", "A real form can lie above another if it is made at high pressure or temperature. DFT can also misrank two forms, as r²SCAN puts rutile above anatase, and hcp Co above bcc.", "With spin–orbit coupling a gap in r²SCAN is usually too narrow, so it needn't be nearer the real one than the gap without."], "caution": "Some of these results are doubtful; see the notes after them.", "structure": {"cell": {"a": 6.297}, "sites": [["Li", "4a", 0, 0, 0], ["Li", "4c", 0.25, 0.25, 0.25], ["Cu", "4b", 0.5, 0.5, 0.5], ["Sb", "4d", 0.75, 0.75, 0.75]], "relaxed_in": "r²SCAN", "starting_structure": "a calculated one from the Materials Project"}, "values": {"electronic_permittivity": 13.3, "refractive_index": 3.64, "principal_refractive_indices": [3.642, 3.642, 3.642], "birefringence": 0.0, "reflectance_below_the_gap": 0.324, "electronic_polarisability_Å3_per_formula_unit": 12.0, "electronic_permittivity_tensor": [[13.3, 0, 0], [0, 13.3, 0], [0, 0, 13.3]], "born_charges_e": [{"site": "Li1", "mean": 0.93}, {"site": "Li2", "mean": 1.34}, {"site": "Cu", "mean": 0.73}, {"site": "Sb", "mean": -3.01}]}, "ground_state": {"method": "r²SCAN", "program": "dft", "energy_above_hull_meV_per_atom": 33, "magnetic_order": "none"}, "notes_on_the_results": {"notes": ["Where the gap without exact exchange is narrow or closed, as it is here, HSE06's electronic permittivity can be far off.", "The remaining notes are on the crystal's structure and ground state.", "Another structure of this formula, one built by analogy with a form of Li₂CuAs, in space group P6_3/mmc, lies 7 meV per atom below the crystal.", "Without spin–orbit coupling, a narrow gap in r²SCAN of a compound of Sb, Te, Hg or Tl can be too wide as well as too narrow."]}, "run_times": {"this_property": ["HSE06 single point (4 atoms, 5×5×5 k-mesh): 10 s on 16 vCPUs (AMD EPYC).", "HSE06 DFPT permittivity and Born charges with their ground state (4 atoms, 5×5×5 k-mesh, 8×8×8 k-mesh for the field's response in a reduced basis, 3×3×3 k-mesh for the exact exchange in that response): 96 s on 16 vCPUs (AMD EPYC).", "Together these used 28 vCPU-minutes."]}}